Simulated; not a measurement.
{"step": "HN(CH3)2* → N(CH3)2* + H*", "face": "Mo(321)", "about": "Part of a network of reactions for the thermal atomic layer deposition of Mo on itself. The slab was cut from the crystal at rev-vdW-DF2's lattice (a = 3.149 Å), and is 8.2 Å thick, with its lowest 45% of atoms held. It has narrow (110) terraces, between close-packed steps. In rev-vdW-DF2's tests of this slab with Cl, CO and an adatom, a finer k-mesh than the energies' moved an energy of adsorption by up to 0.02 eV (0.9%), a wider cell (where the site was the same) by 0.010 eV (0.5%), and more held layers by 0.007 eV (0.4%), where the percentages are of those energies' mean size.", "method": "Plane-wave PAW DFT in our DFT code. rev-vdW-DF2 made the structures and vibrations, from starts that learned potentials proposed, and r²SCAN+rVV10, optB88-vdW and RPBE are single points on those structures. optB88-vdW is close kin to rev-vdW-DF2, so their agreement shows little, and RPBE has no dispersion, so it binds large fragments too weakly. A star marks what is adsorbed. Each fragment is alone in its cell on a clean face, where a film that grows is crowded and rough. Energies are electronic, with no zero-point energy unless they say so. The slab is Mo66, with its lowest 30 atoms held, in a cell of 1.11 nm² by 25 Å, with a dipole correction. Its k-mesh is 2×2 shifted for structures and 3×3 for energies, which are extrapolated from a Gaussian smearing of 0.2 eV. Each energy had a search for lower electronic states. rev-vdW-DF2's also tested for a magnet, and the other methods have spin only where it found one. Wavenumbers are with the slab held still, so by the reduced mass the stretch of a bond to one of its atoms is too low, by up to about half where that atom is much the lighter. Reactants and products are each at their lowest found, and apart, from runs that aren't among those timed here. Free molecules and solids were relaxed in rev-vdW-DF2 too, in cells and meshes of their own, and each method has one cutoff for them and the slab. Atoms count as bonded within 1.22 times the sum of their covalent radii plus 0.1 Å, and hollows of different stacking aren't told apart.", "search": "The learned potential PET-MAD began 18 scans and 40 guesses with the bonds half made, and refined the lowest, which it also tried at 24 other places. Another learned potential climbed from 32 copies of the lowest tops. DFT tried 3 of the lowest paths, and a lower one may exist. Moves between sites and conformers are taken to be faster than the step. One calculator jumped between all these structures, which is the likely cause of any warning on its trajectory's energy.", "known_errors": ["Against 15 barriers of small molecules on Ru, Rh, Ir and NiAl, derived from measurements (three are those of functionals that match molecular beams, one of them RPBE), the mean absolute error was 0.41 eV (46% of the mean size) in rev-vdW-DF2, 0.50 (55%) in r²SCAN+rVV10, 0.35 (39%) in optB88-vdW and 0.16 (18%) in RPBE. On average rev-vdW-DF2 put the 7 from the gas 0.56 eV (77%) too low, the 5 splittings on the surface 0.29 eV (31%) too low and the 3 recombinations 0.28 eV (22%) too high. In rev-vdW-DF2, 29 differences between them of over 0.2 eV (0.87 on average) were 58% off, and 86% had the right sign. So rev-vdW-DF2 missed our pass mark (0.2 eV and 25%, with differences under 50% off and 85% right in sign). RPBE met it. Trends between faces are barely tested. No measured case had a halogen, a precursor or a large ligand, or was on Mo or a silicide.", "A random 162 steps were searched again on PET-MAD alone, about three times as hard and from another seed. In rev-vdW-DF2 its top was over 0.1 eV lower (about 14% of a typical barrier) in 24, and that much higher in 11. Only 10 of the lower ones were converged saddles that lead to the products, and those were at most 0.5 eV lower.", "As a test of the program alone, VASP made r²SCAN+rVV10 single points on the same structures for 1099 steps of smaller fragments without spin. Its barriers differed from our DFT code's by a mean 0.004 eV (0.6% of their mean size), and by at most 0.03."], "outcome": "The top is a saddle that was converged on DFT's forces, with a negative curvature along its mode. DFT relaxations from its two sides gave the structures before and after it. Those could stop at 0.05 eV/Å, so either may be a shelf and no true minimum.", "top_above_the_reactants_eV": {"rev-vdW-DF2": 0.64, "r²SCAN+rVV10": 0.63, "optB88-vdW": 0.68, "RPBE": 0.8, "range": "0.17 eV, 25% of their mean size (0.05 eV without RPBE)"}, "top_above_the_free_molecule_eV": {"rev-vdW-DF2": -0.79, "r²SCAN+rVV10": -0.94, "optB88-vdW": -0.8, "RPBE": 0.09, "range": "1.03 eV, 157% of their mean size (0.15 eV without RPBE)", "signs": "differ, but only by RPBE's"}, "reaction_energy_eV": {"rev-vdW-DF2": -1.21, "r²SCAN+rVV10": -1.34, "optB88-vdW": -1.21, "RPBE": -1.09, "range": "0.25 eV, 21% of their mean size (0.13 eV without RPBE)", "signs": "agree"}, "rates": {"about": "By transition-state theory, at kT/h over the highest in free energy of the top and the two sides, with no tunnelling, diffusion or count of equivalent paths. Where two fragments meet, a constant is per site, and is to be multiplied by both coverages. The adsorbate's atoms vibrate harmonically on a rigid slab, with imaginary modes and those under 50 cm⁻¹ raised to that, which understates the entropy of what is loosely bound.", "°C": [200, 300, 400], "forward": {"rev-vdW-DF2_zero_point_change_to_the_top_eV": -0.19, "rev-vdW-DF2_prefactor_over_the_top_at_300_°C_per_s": "2.4e+12", "log10_rate_constant_per_s": {"rev-vdW-DF2": [7.5, 8.4, 9.0], "r²SCAN+rVV10": [7.6, 8.5, 9.1], "optB88-vdW": [7.1, 8.1, 8.8], "RPBE": [5.8, 7.0, 7.9], "range": [1.8, 1.5, 1.2], "range_without_RPBE": [0.5, 0.4, 0.3]}}, "backward": {"rev-vdW-DF2_zero_point_change_to_the_top_eV": -0.01, "rev-vdW-DF2_prefactor_over_the_top_at_300_°C_per_s": "9.8e+12", "log10_rate_constant_per_s": {"rev-vdW-DF2": [-6.6, -3.1, -0.7], "r²SCAN+rVV10": [-7.9, -4.2, -1.6], "optB88-vdW": [-7.0, -3.5, -1.0], "RPBE": [-7.1, -3.5, -1.0], "range": [1.3, 1.1, 0.9], "range_without_RPBE": [1.3, 1.1, 0.9]}}, "from_the_gas": {"about": "Of an ideal gas that is trapped at every collision, and then either leaves or takes this step, on 15 sites a nm².", "collisions_per_site_and_s_at_10_Pa": [12000.0, 11000.0, 10000.0], "log10_chance_per_collision": {"rev-vdW-DF2": [0.0, 0.0, 0.0], "r²SCAN+rVV10": [0.0, 0.0, 0.0], "optB88-vdW": [0.0, 0.0, 0.0], "RPBE": [-4.1, -4.0, -3.9], "range": [4.1, 4.0, 3.9], "range_without_RPBE": [0.0, 0.0, 0.0]}}}, "in_rev-vdW-DF2": {"apart": {"HN(CH3)2*": "N to 1 Mo", "N(CH3)2*": "N to 2 Mo", "H*": "H to 2 Mo"}, "along_the_path": {"before": {"eV_against_the_top_on_the_structures_mesh": -0.58, "parting_N5–H6_Å": 1.03, "bonded": "N to 1 Mo"}, "top": {"eV_against_the_top_on_the_structures_mesh": 0.0, "parting_N5–H6_Å": 1.37, "bonded": "N to 2 Mo; H to 1 Mo"}, "after": {"eV_against_the_top_on_the_structures_mesh": -1.9, "parting_N5–H6_Å": 2.81, "bonded": "N to 2 Mo; H to 2 Mo"}}, "at_the_top": {"bonds_to_the_slab_Å": {"N5–Mo(s)": [2.26, 2.3], "H6–Mo(s)": [1.84]}, "own_bonds_Å": {"C1–N5": 1.49, "N5–C7": 1.49}, "bader_charge_e": -0.3, "bader_charges_e": {"C1": 0.27, "N5": -1.01, "C7": 0.28}, "work_function_eV": {"clean": 4.45, "with_it": 3.8}, "d_band_centre_of_the_bonded_atoms_when_clean_eV": -0.15, "largest_move_of_a_slab_atom_Å": 0.12, "wavenumbers_cm-1": "1215i 64 109 121 181 189 210 250 369 477 808 865 989 1075 1113 1118 1189 1379 1402 1418 1421 1435 1438 1639 2906 2907 2979 2985 3020 3024", "structure_Å": "C1 0.00 0.00 2.58; H2 0.53 -0.40 3.47; H3 0.73 0.45 1.89; H4 -0.72 0.77 2.90; N5 -0.74 -1.09 1.89; H6 0.26 -2.04 1.86; C7 -1.65 -1.77 2.84; H8 -2.43 -1.06 3.17; H9 -2.13 -2.62 2.34; H10 -1.09 -2.13 3.72; Mo(s) -1.83 -0.25 0.10; Mo(s) 0.12 -2.16 0.04"}}, "notes": ["No barrier was sought between the gas and its adsorbed state."], "run_times": ["a search for a fragment's poses with the learned potential PET-MAD (76 atoms): 805 s on 16 vCPUs (Intel Xeon).", "a search for a step's saddles with the learned potential PET-MAD (76 atoms): 981 s on 16 vCPUs (AMD EPYC).", "rev-vdW-DF2 search for a saddle and its ends in our DFT code, with the learned potential PET-MAD choosing the steps (76 atoms): 3,913 s on 16 vCPUs (Intel Xeon).", "rev-vdW-DF2 relaxation of a slab in our DFT code (66 atoms): 29 s on 16 vCPUs (AMD EPYC).", "rev-vdW-DF2 single point on a slab in our DFT code, with a search for lower electronic states, 3 runs (66 to 76 atoms): 16 to 790 s each on 16 vCPUs (AMD EPYC, Intel Xeon).", "r²SCAN+rVV10 single point on a slab in our DFT code, with a search for lower electronic states, 2 runs (66 to 76 atoms): 117 to 146 s each on 16 vCPUs (AMD EPYC).", "optB88-vdW single point on a slab in our DFT code, with a search for lower electronic states, 2 runs (66 to 76 atoms): 36 to 52 s each on 16 vCPUs (AMD EPYC).", "RPBE single point on a slab in our DFT code, with a search for lower electronic states, 2 runs (66 to 76 atoms): 34 to 127 s each on 16 vCPUs (AMD EPYC, Intel Xeon).", "searches for saddles and their ends with a learned potential, and not DFT (76 atoms): 29 s on one shared H100.", "rev-vdW-DF2 force constants of an adsorbate by finite differences in our DFT code, 2 runs (76 atoms): 436 to 1,536 s each on 16 vCPUs (AMD EPYC, Intel Xeon)."]}